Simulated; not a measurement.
{"formula": "Bi2Ga4O9", "space_group": "Pbam", "property": "phonon spectrum", "method": {"name": "harmonic phonons by finite displacements in r²SCAN", "program": "Our DFT code for the forces and phonopy 4.13 for the interpolation, with our own scripts for the force constants and sums", "known_error": "In our tests of r²SCAN, 11 of 136 crystals with a measured structure had an imaginary mode, and in 7 crystals whose lowest mode was at 20i to 73i cm⁻¹, VASP's lay within 9 cm⁻¹ of it."}, "notes": ["The force constants are from frozen waves at 8 distinct wavevectors, on a superlattice that is at least 11 Å across.", "The LO–TO splitting is from Born charges and ε∞ found by perturbation theory in our DFT code with r²SCAN.", "The optical frequencies at Γ are without the shift of the longitudinal modes.", "The zone's boundary is listed only where a wave doubles the cell.", "The dispersion's lines are in the reciprocal axes of the conventional cell, and run from Γ up to the wave that doubles the primitive cell. A point with * is interpolated, which is least sure for the lowest branches, and can make a real mode imaginary. At ζ = 0 the longitudinal modes have their shift for that direction. A mode with * that lies below the lowest calculated one may be the interpolation's own error.", "A negative frequency is an imaginary one.", "Wavevectors q are in the reciprocal axes of the conventional cell.", "The vibrations are calculated without spin–orbit coupling, which can shift them with such heavy atoms.", "The remaining notes are on the crystal's structure and ground state.", "With spin–orbit coupling a gap in r²SCAN is usually too narrow, so it needn't be nearer the real one than the gap without."], "caution": "Some of these results are doubtful; see the notes after them.", "structure": {"cell": {"a": 7.965, "b": 8.311, "c": 5.906}, "sites": [["Bi", "4g", 0.1748, 0.3297, 0], ["Ga", "4e", 0, 0, 0.2582], ["Ga", "4h", 0.1493, 0.6632, 0.5], ["O", "2d", 0, 0.5, 0.5], ["O", "4g", 0.1473, 0.0685, 0], ["O", "4h", 0.1321, 0.0926, 0.5], ["O", "8i", 0.1301, 0.7929, 0.2433]], "relaxed_in": "r²SCAN", "starting_structure": "a measured one from the Crystallography Open Database"}, "values": {"has_imaginary_modes": true, "most_imaginary_frequency_cm-1": -39, "most_imaginary_at": "Γ", "highest_frequency_cm-1": 877, "optical_frequencies_at_gamma_cm-1": [-39, 53, 65, 66, 73, 90, 92, 96, 101, 107, 108, 115, 117, 122, 130, 135, 135, 140, 157, 158, 168, 174, 181, 182, 191, 202, 203, 209, 214, 214, 216, 233, 236, 238, 269, 278, 291, 292, 294, 297, 302, 310, 311, 323, 335, 342, 347, 350, 357, 359, 362, 363, 369, 376, 382, 399, 417, 418, 436, 442, 453, 473, 474, 494, 511, 539, 554, 559, 561, 563, 566, 569, 583, 609, 618, 623, 631, 648, 670, 691, 693, 699, 711, 777, 791, 860, 865], "highest_longitudinal_frequency_at_gamma_cm-1": 877, "frequencies_at_zone_boundary_cm-1": {"q = (0, 1/2, 0)": [-38, -38, 53, 53, 59, 59, 77, 77, 92, 92, 94, 94, 101, 101, 121, 121, 124, 124, 150, 150, 155, 155, 164, 164, 169, 169, 175, 175, 203, 203, 213, 213, 219, 219, 233, 233, 266, 266, 276, 276, 290, 290, 297, 297, 329, 329, 339, 339, 342, 342, 352, 352, 355, 355, 373, 373, 386, 386, 420, 420, 422, 422, 471, 471, 489, 489, 522, 522, 552, 552, 558, 558, 566, 566, 575, 575, 618, 618, 624, 624, 673, 673, 694, 694, 709, 709, 784, 784, 871, 871], "q = (1/2, 1/2, 0)": [-37, -37, 49, 49, 60, 60, 70, 70, 91, 91, 96, 96, 112, 112, 124, 124, 131, 131, 149, 149, 149, 149, 169, 169, 179, 179, 181, 181, 195, 195, 208, 208, 215, 215, 238, 238, 240, 240, 277, 277, 295, 295, 296, 296, 321, 321, 329, 329, 340, 340, 360, 360, 361, 361, 378, 378, 395, 395, 422, 422, 427, 427, 454, 454, 486, 486, 526, 526, 537, 537, 567, 567, 567, 567, 568, 568, 616, 616, 625, 625, 673, 673, 690, 690, 732, 732, 776, 776, 868, 868], "q = (1/2, 0, 0)": [-14, -14, 54, 54, 60, 60, 73, 73, 91, 91, 92, 92, 109, 109, 119, 119, 120, 120, 138, 138, 158, 158, 163, 163, 165, 165, 193, 193, 195, 195, 203, 203, 216, 216, 241, 241, 269, 269, 278, 278, 288, 288, 294, 294, 315, 315, 335, 335, 340, 340, 357, 357, 368, 368, 376, 376, 394, 394, 416, 416, 423, 423, 456, 456, 460, 460, 526, 526, 549, 549, 564, 564, 567, 567, 573, 573, 613, 613, 628, 628, 670, 670, 687, 687, 731, 731, 783, 783, 866, 866], "q = (0, 1/2, 1/2)": [14, 14, 57, 57, 68, 68, 81, 81, 87, 87, 97, 97, 106, 106, 112, 112, 142, 142, 157, 157, 172, 172, 177, 177, 189, 189, 191, 191, 203, 203, 203, 203, 231, 231, 243, 243, 255, 255, 275, 275, 288, 288, 294, 294, 305, 305, 317, 317, 320, 320, 356, 356, 368, 368, 390, 390, 409, 409, 428, 428, 434, 434, 480, 480, 486, 486, 490, 490, 542, 542, 546, 546, 568, 568, 585, 585, 627, 627, 669, 669, 678, 678, 679, 679, 700, 700, 782, 782, 862, 862], "q = (1/2, 1/2, 1/2)": [17, 17, 66, 66, 75, 75, 77, 77, 90, 90, 95, 95, 106, 106, 113, 113, 123, 123, 161, 161, 168, 168, 172, 172, 188, 188, 196, 196, 202, 202, 221, 221, 238, 238, 241, 241, 246, 246, 277, 277, 286, 286, 303, 303, 306, 306, 308, 308, 335, 335, 339, 339, 366, 366, 401, 401, 408, 408, 410, 410, 447, 447, 464, 464, 485, 485, 500, 500, 541, 541, 556, 556, 558, 558, 586, 586, 631, 631, 648, 648, 678, 678, 688, 688, 719, 719, 773, 773, 863, 863], "q = (0, 0, 1/2)": [22, 37, 49, 56, 67, 70, 72, 83, 91, 98, 100, 102, 103, 109, 113, 115, 116, 140, 154, 156, 162, 162, 170, 183, 184, 192, 193, 195, 206, 209, 212, 225, 235, 238, 239, 240, 242, 264, 269, 276, 277, 289, 296, 303, 312, 314, 320, 324, 324, 324, 332, 349, 353, 369, 371, 383, 399, 402, 407, 413, 435, 445, 477, 478, 491, 492, 504, 509, 527, 537, 552, 552, 559, 570, 587, 592, 613, 643, 659, 660, 675, 682, 683, 687, 696, 710, 776, 789, 859, 862], "q = (1/2, 0, 1/2)": [24, 24, 60, 60, 71, 71, 81, 81, 90, 90, 103, 103, 109, 109, 111, 111, 127, 127, 139, 139, 166, 166, 181, 181, 192, 192, 197, 197, 207, 207, 216, 216, 228, 228, 247, 247, 248, 248, 284, 284, 290, 290, 295, 295, 303, 303, 316, 316, 327, 327, 349, 349, 350, 350, 389, 389, 406, 406, 425, 425, 433, 433, 463, 463, 491, 491, 494, 494, 544, 544, 545, 545, 572, 572, 586, 586, 630, 630, 649, 649, 678, 678, 687, 687, 716, 716, 776, 776, 862, 862]}, "dispersion_cm-1": {"(ζ, 0, 0)": {"ζ = 0": [-39, 0, 0, 0, 53, 65, 66, 73, 90, 93, 96, 101, 107, 108, 117, 122, 123, 130, 135, 135, 151, 157, 158, 168, 174, 181, 182, 196, 202, 203, 209, 214, 214, 216, 233, 236, 238, 269, 287, 291, 292, 294, 297, 302, 310, 311, 323, 335, 347, 350, 357, 358, 359, 362, 369, 376, 382, 399, 415, 417, 418, 436, 442, 453, 473, 474, 511, 539, 539, 559, 561, 563, 566, 567, 569, 583, 609, 618, 623, 631, 648, 680, 693, 699, 711, 736, 777, 791, 860, 872], "ζ = 1/4*": [-34, 22, 33, 43, 44, 64, 76, 77, 83, 91, 95, 99, 102, 112, 117, 123, 123, 125, 133, 146, 148, 158, 159, 161, 170, 176, 187, 192, 201, 202, 205, 207, 215, 216, 235, 240, 252, 271, 278, 286, 294, 294, 296, 297, 313, 313, 324, 336, 345, 348, 350, 358, 363, 372, 372, 379, 380, 399, 415, 417, 418, 441, 444, 445, 468, 472, 515, 535, 542, 555, 562, 564, 567, 568, 568, 580, 610, 616, 625, 630, 655, 679, 690, 692, 718, 738, 778, 789, 862, 871], "ζ = 1/2": [-14, -14, 54, 54, 60, 60, 73, 73, 91, 91, 92, 92, 109, 109, 119, 119, 120, 120, 138, 138, 158, 158, 163, 163, 165, 165, 193, 193, 195, 195, 203, 203, 216, 216, 241, 241, 269, 269, 278, 278, 288, 288, 294, 294, 315, 315, 335, 335, 340, 340, 357, 357, 368, 368, 376, 376, 394, 394, 416, 416, 423, 423, 456, 456, 460, 460, 526, 526, 549, 549, 564, 564, 567, 567, 573, 573, 613, 613, 628, 628, 670, 670, 687, 687, 731, 731, 783, 783, 866, 866]}, "(0, ζ, 0)": {"ζ = 0": [-39, 0, 0, 0, 53, 65, 66, 81, 90, 92, 96, 101, 108, 108, 115, 117, 122, 135, 135, 139, 140, 157, 158, 171, 174, 181, 182, 191, 202, 203, 209, 214, 216, 232, 233, 238, 239, 269, 278, 291, 292, 294, 297, 302, 311, 321, 323, 335, 342, 347, 350, 357, 359, 363, 369, 373, 376, 391, 399, 418, 436, 442, 453, 473, 474, 494, 511, 539, 554, 555, 559, 563, 564, 566, 569, 583, 609, 618, 623, 631, 670, 674, 691, 699, 707, 711, 777, 791, 865, 877], "ζ = 1/4*": [-41, 17, 30, 32, 45, 63, 77, 82, 87, 91, 95, 101, 103, 111, 112, 119, 124, 131, 139, 145, 145, 162, 162, 166, 169, 173, 181, 191, 195, 204, 213, 214, 215, 228, 232, 236, 249, 270, 275, 286, 291, 294, 294, 298, 322, 326, 330, 337, 342, 345, 351, 355, 355, 358, 374, 375, 380, 390, 396, 418, 427, 453, 460, 462, 473, 501, 513, 533, 553, 553, 558, 561, 564, 568, 569, 581, 612, 620, 622, 629, 671, 674, 691, 697, 708, 710, 779, 789, 867, 875], "ζ = 1/3*": [-41, -22, 39, 42, 58, 61, 72, 84, 87, 90, 97, 98, 100, 107, 115, 120, 124, 129, 142, 148, 149, 160, 164, 165, 167, 172, 175, 185, 198, 204, 214, 214, 215, 225, 232, 235, 255, 272, 273, 283, 291, 292, 295, 298, 326, 328, 333, 339, 342, 344, 351, 354, 355, 356, 374, 377, 378, 393, 400, 418, 424, 443, 466, 470, 473, 500, 515, 530, 552, 553, 557, 560, 565, 567, 571, 579, 614, 621, 621, 628, 672, 674, 692, 696, 708, 710, 780, 787, 868, 874], "ζ = 1/2": [-38, -38, 53, 53, 59, 59, 77, 77, 92, 92, 94, 94, 101, 101, 121, 121, 124, 124, 150, 150, 155, 155, 164, 164, 169, 169, 175, 175, 203, 203, 213, 213, 219, 219, 233, 233, 266, 266, 276, 276, 290, 290, 297, 297, 329, 329, 339, 339, 342, 342, 352, 352, 355, 355, 373, 373, 386, 386, 420, 420, 422, 422, 471, 471, 489, 489, 522, 522, 552, 552, 558, 558, 566, 566, 575, 575, 618, 618, 624, 624, 673, 673, 694, 694, 709, 709, 784, 784, 871, 871]}, "(0, 0, ζ)": {"ζ = 0": [-39, 0, 0, 0, 65, 66, 73, 89, 90, 92, 96, 101, 107, 108, 115, 122, 129, 130, 135, 135, 140, 157, 158, 168, 174, 181, 182, 191, 202, 205, 209, 214, 214, 216, 233, 236, 238, 269, 278, 292, 294, 297, 302, 306, 310, 311, 323, 335, 342, 347, 350, 357, 359, 362, 363, 369, 376, 382, 417, 418, 431, 436, 442, 473, 474, 494, 511, 515, 539, 555, 559, 561, 563, 566, 569, 583, 609, 623, 631, 648, 670, 691, 693, 699, 706, 711, 777, 791, 860, 865], "ζ = 1/4*": [22, 31, 39, 44, 54, 67, 74, 81, 93, 95, 96, 104, 109, 110, 114, 123, 125, 129, 148, 150, 150, 162, 162, 165, 180, 188, 188, 198, 201, 210, 211, 215, 218, 223, 224, 236, 246, 276, 283, 283, 286, 286, 302, 303, 308, 312, 323, 336, 336, 338, 346, 355, 356, 367, 372, 376, 376, 379, 408, 416, 433, 444, 459, 479, 483, 493, 505, 520, 527, 547, 549, 560, 562, 570, 581, 585, 612, 634, 643, 652, 671, 688, 689, 697, 702, 708, 776, 790, 860, 863], "ζ = 1/2": [22, 37, 49, 56, 67, 70, 72, 83, 91, 98, 100, 102, 103, 109, 113, 115, 116, 140, 154, 156, 162, 162, 170, 183, 184, 192, 193, 195, 206, 209, 212, 225, 235, 238, 239, 240, 242, 264, 269, 276, 277, 289, 296, 303, 312, 314, 320, 324, 324, 324, 332, 349, 353, 369, 371, 383, 399, 402, 407, 413, 435, 445, 477, 478, 491, 492, 504, 509, 527, 537, 552, 552, 559, 570, 587, 592, 613, 643, 659, 660, 675, 682, 683, 687, 696, 710, 776, 789, 859, 862]}}, "density_of_states": {"bin_width_cm-1": 50, "percent_of_modes": [2, 10, 8, 11, 9, 8, 8, 7, 5, 5, 4, 6, 4, 5, 2, 2, 0, 2], "percent_imaginary": 0.9}, "mean_frequency_cm-1": null, "zero_point_energy_meV_per_atom": null, "vibrational_entropy_J_per_K_mol_atoms": null, "isochoric_heat_capacity_J_per_K_mol_atoms": null}, "measured": ["The measured highest infrared-active phonon that isn't an LO mode is 851 cm⁻¹, by infrared absorption, on a powder (Rüscher et al., Diffusion Fundamentals, 2010).", "A measured frequency includes anharmonicity, which a harmonic one leaves out, and a mode that the measurement doesn't see can lie higher."], "ground_state": {"method": "r²SCAN", "program": "our DFT code", "energy_above_hull_meV_per_atom": 0, "magnetic_order": "none"}, "notes_on_the_results": {"notes": ["There are imaginary modes at 4 of the 8 wavevectors that were calculated. The lowest calculated mode is 39i cm⁻¹ at Γ. It has 56% of its kinetic energy on O and 35% on Bi, and moves the atoms mostly along c. O moves furthest. So the crystal would distort at 0 K, unless zero-point motion prevents it. Heat can make such a structure stable, which harmonic phonons can't show.", "The sums over the modes don't count as values, since they need every mode to be real. With every imaginary mode, which is 0.9% of all, taken as a real one of the same size, the sums over the zone give a mean frequency of 347 cm⁻¹, a zero-point energy of 64.5 meV per atom, and at 298 K an entropy of 21.9 and a heat capacity of 19.2 J/(K·mol of atoms). The lowest gap in the spectrum runs from 591 to 609 cm⁻¹.", "The remaining notes are on the crystal's structure and ground state.", "The ground state's band edges weren't searched for again with spin–orbit coupling, so its gap with that may be too wide.", "Without spin–orbit coupling, a wide gap in r²SCAN of an oxide of Bi is typically within about 10% of the measured edge of absorption."]}, "run_times": {"this_property": ["Our DFT code, r²SCAN single point (30 atoms, 32 k-points): 28 s on 4 vCPUs (AMD EPYC).", "Our DFT code, r²SCAN single point, 121 runs: from 12 s (30 atoms, 32 k-points) to 48 s (60 atoms, 16 k-points) on 16 vCPUs (AMD EPYC), summing to 66 min.", "Our DFT code, r²SCAN DFPT permittivity and Born charges with their ground state (30 atoms, 24 k-points, further k-points of its own for the field's response): 32 s on 16 vCPUs (AMD EPYC).", "phonopy, phonon spectrum and thermal properties from given force constants (30 atoms): 7 s on 4 vCPUs (AMD EPYC).", "phonopy, phonon density of states from given force constants (30 atoms): 3 s on 4 vCPUs (AMD EPYC).", "phonopy, phonon dispersion from given force constants (30 atoms): 2 s on 4 vCPUs (AMD EPYC).", "Together these used 18 vCPU-hours."]}}